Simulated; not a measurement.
{"material": "amorphous Ta₀.₇In₀.₃O₂.₂ on 4H-SiC", "family": "amorphous insulators on GaN and silicon carbide", "design": {"channel": "4H-SiC", "host": "Ta", "guest": "In", "share": 0.3, "nitrogen": 0}, "what": "one periodic stack of amorphous Ta₀.₇In₀.₃O₂.₂ and 4H-SiC(0001), with two interfaces", "formula": "In9Ta21C120H24O78Si120", "method": "Quenched from the melt with the learned potential PET-MAD, and partly relaxed in r²SCAN with the channel's inner planes held. The barriers use this stack's line-up, HSE06 edges for the channel, and dielectric-dependent PBE0 edges for the vibrating glass. The channel is two mirrored halves, whose backs are capped with hydrogen and face each other across a gap.", "check_against_measurements": {"summary": "Barriers for holes were compared with 18 photoemission values from three groups, mostly of simple oxides on GaN. A change of insulator within one group's values was 0.63 eV off, against 1.03 eV for predicting no change, but among the metal oxides alone it was hardly better than predicting no change. Barriers for electrons failed the same check (1.6 eV off, no better than no change), and oxynitrides, the interface's own dipole and the other properties are unchecked.", "properties": {"barrier for holes": {"bar": "missed, with an error in a change of 0.63 eV, where 0.5 was allowed and predicting no change gives 1.03", "least_change_taken_as_resolved": "0.65 eV"}}, "failed": {"barrier for electrons": "an error in a change of 1.63 eV, against a bar of 0.50 and 1.60 for predicting no change"}}, "known_limit": "Against 12 measured cases on GaN and SiC, ten of this method's conduction edges were within about 0.8 eV, as often high as low. MgO's was about 3 eV too low, and that of an oxide of Al and Ti 1.5 eV too high. So a change in the barrier for electrons between insulators was no better than predicting none.", "caveats": ["By our own rule, a cell is partly crystallised if its cations' strongest Bragg peak is over half a perfect crystal's. Glassy ones have 0.15 to 0.4 of it, and some lie between.", "The hybrid's gaps of these glasses can miss those of real films by about 2 eV either way. Silica's is 9.9 eV against a measured 8.9 (Afanas'ev and Stesmans, 2000), and MgO's barriers on GaN are 2.3 eV for holes and 0.1 for electrons, against a measured 1.2 and 2.8 (Supardan and colleagues, 2019)."], "quench_ps": 13.8, "partly_crystallised": false, "strongest_bragg_peak_of_the_cations": 0.339, "barriers_ev": {"electrons": -0.087, "holes": 2.362}, "r2scan_gap_at_one_k_point_ev": 1.996, "largest_force_left_ev_angstrom": 0.102, "structure_from_learned_potential": {"lattice_angstrom": [[9.228, 5.328, 0.0], [-9.228, 5.328, 0.0], [0.0, 0.0, 45.868]], "sites_fractional": [["Si", 0.9995, 0.4997, 0.597], ["Si", 0.1738, 0.8339, 0.5992], ["Si", 0.0045, 0.0034, 0.5984], ["Si", 0.169, 0.3332, 0.5957], ["Si", 0.3399, 0.672, 0.5984], ["Si", 0.3334, 0.1664, 0.5968], ["Si", 0.5035, 0.498, 0.5996], ["Si", 0.6721, 0.8341, 0.5988], ["Si", 0.5047, 0.0013, 0.597], ["Si", 0.6689, 0.3364, 0.5947], ["Si", 0.8344, 0.6625, 0.5978], ["Si", 0.8404, 0.1689, 0.597], ["C", 0.1693, 0.6664, 0.5847], ["C", 0.3365, 0.9997, 0.5839], ["C", 0.1676, 0.1658, 0.5827], ["C", 0.3383, 0.5026, 0.5853], ["C", 0.5061, 0.8356, 0.5838], ["C", 0.5004, 0.3335, 0.5832], ["C", 0.669, 0.6659, 0.5847], ["C", 0.8371, 0.0006, 0.5842], ["C", 0.6716, 0.168, 0.5841], ["C", 0.8362, 0.5013, 0.5823], ["C", 0.0038, 0.8337, 0.5863], ["C", 0.0025, 0.3354, 0.5831], ["Si", 0.1672, 0.6667, 0.5431], ["Si", 0.3335, 0.9994, 0.5427], ["Si", 0.1664, 0.1661, 0.5422], ["Si", 0.3348, 0.501, 0.5433], ["Si", 0.5011, 0.8335, 0.5428], ["Si", 0.4997, 0.3338, 0.5424], ["Si", 0.6667, 0.6663, 0.5432], ["Si", 0.8339, 0.9999, 0.5429], ["Si", 0.6674, 0.1664, 0.5425], ["Si", 0.8339, 0.5007, 0.5419], ["Si", 0.0008, 0.8336, 0.5436], ["Si", 0.0001, 0.3337, 0.5422], ["C", 0.1667, 0.5, 0.529], ["C", 0.3333, 0.8333, 0.529], ["C", 0.1667, 1.0, 0.529], ["C", 0.3333, 0.3333, 0.529], ["C", 0.5, 0.6667, 0.529], ["C", 0.5, 0.1667, 0.529], ["C", 0.6667, 0.5, 0.529], ["C", 0.8333, 0.8333, 0.529], ["C", 0.6667, 1.0, 0.529], ["C", 0.8333, 0.3333, 0.529], ["C", 0.0, 0.6667, 0.529], ["C", 0.0, 0.1667, 0.529], ["Si", 0.1667, 0.5, 0.4877], ["Si", 0.3333, 0.8333, 0.4877], ["Si", 0.1667, 1.0, 0.4877], ["Si", 0.3333, 0.3333, 0.4877], ["Si", 0.5, 0.6667, 0.4877], ["Si", 0.5, 0.1667, 0.4877], ["Si", 0.6667, 0.5, 0.4877], ["Si", 0.8333, 0.8333, 0.4877], ["Si", 0.6667, 1.0, 0.4877], ["Si", 0.8333, 0.3333, 0.4877], ["Si", 0.0, 0.6667, 0.4877], ["Si", 0.0, 0.1667, 0.4877], ["C", 0.1667, 0.6667, 0.4739], ["C", 0.3333, 0.0, 0.4739], ["C", 0.1667, 0.1667, 0.4739], ["C", 0.3333, 0.5, 0.4739], ["C", 0.5, 0.8333, 0.4739], ["C", 0.5, 0.3333, 0.4739], ["C", 0.6667, 0.6667, 0.4739], ["C", 0.8333, 0.0, 0.4739], ["C", 0.6667, 0.1667, 0.4739], ["C", 0.8333, 0.5, 0.4739], ["C", 0.0, 0.8333, 0.4739], ["C", 0.0, 0.3333, 0.4739], ["Si", 0.1667, 0.6667, 0.4328], ["Si", 0.3333, 0.0, 0.4328], ["Si", 0.1667, 0.1667, 0.4328], ["Si", 0.3333, 0.5, 0.4328], ["Si", 0.5, 0.8333, 0.4328], ["Si", 0.5, 0.3333, 0.4328], ["Si", 0.6667, 0.6667, 0.4328], ["Si", 0.8333, 0.0, 0.4328], ["Si", 0.6667, 0.1667, 0.4328], ["Si", 0.8333, 0.5, 0.4328], ["Si", 0.0, 0.8333, 0.4328], ["Si", 0.0, 0.3333, 0.4328], ["C", 1.0, 0.5, 0.4192], ["C", 0.1667, 0.8333, 0.4192], ["C", 0.0, 0.0, 0.4192], ["C", 0.1667, 0.3333, 0.4192], ["C", 0.3333, 0.6667, 0.4192], ["C", 0.3333, 0.1667, 0.4192], ["C", 0.5, 0.5, 0.4192], ["C", 0.6667, 0.8333, 0.4192], ["C", 0.5, 1.0, 0.4192], ["C", 0.6667, 0.3333, 0.4192], ["C", 0.8333, 0.6667, 0.4192], ["C", 0.8333, 0.1667, 0.4192], ["Si", 1.0, 0.5, 0.3779], ["Si", 0.1667, 0.8333, 0.3779], ["Si", 0.0, 0.0, 0.3779], ["Si", 0.1667, 0.3333, 0.3779], ["Si", 0.3333, 0.6667, 0.3779], ["Si", 0.3333, 0.1667, 0.3779], ["Si", 0.5, 0.5, 0.3779], ["Si", 0.6667, 0.8333, 0.3779], ["Si", 0.5, 1.0, 0.3779], ["Si", 0.6667, 0.3333, 0.3779], ["Si", 0.8333, 0.6667, 0.3779], ["Si", 0.8333, 0.1667, 0.3779], ["C", 0.1667, 0.6667, 0.3641], ["C", 0.3333, 0.0, 0.3641], ["C", 0.1667, 0.1667, 0.3641], ["C", 0.3333, 0.5, 0.3641], ["C", 0.5, 0.8333, 0.3641], ["C", 0.5, 0.3333, 0.3641], ["C", 0.6667, 0.6667, 0.3641], ["C", 0.8333, 0.0, 0.3641], ["C", 0.6667, 0.1667, 0.3641], ["C", 0.8333, 0.5, 0.3641], ["C", 0.0, 0.8333, 0.3641], ["C", 0.0, 0.3333, 0.3641], ["H", 0.1667, 0.6667, 0.3408], ["H", 0.3333, 0.0, 0.3408], ["H", 0.1667, 0.1667, 0.3408], ["H", 0.3333, 0.5, 0.3408], ["H", 0.5, 0.8333, 0.3408], ["H", 0.5, 0.3333, 0.3408], ["H", 0.6667, 0.6667, 0.3408], ["H", 0.8333, 0.0, 0.3408], ["H", 0.6667, 0.1667, 0.3408], ["H", 0.8333, 0.5, 0.3408], ["H", 0.0, 0.8333, 0.3408], ["H", 0.0, 0.3333, 0.3408], ["Si", 0.9969, 0.5047, 0.0008], ["Si", 0.1664, 0.8384, 0.0005], ["Si", 0.0008, 0.0059, 0.9985], ["Si", 0.1608, 0.3351, 0.9981], ["Si", 0.3279, 0.6681, 0.9998], ["Si", 0.332, 0.17, 0.0004], ["Si", 0.4982, 0.5042, 0.9987], ["Si", 0.6593, 0.8334, 0.0003], ["Si", 0.4991, 0.0034, 0.0006], ["Si", 0.6623, 0.3393, 0.9998], ["Si", 0.8272, 0.6704, 0.9984], ["Si", 0.8306, 0.1692, 0.9997], ["C", 0.1639, 0.6702, 0.014], ["C", 0.3331, 0.0032, 0.0143], ["C", 0.1642, 0.1709, 0.0134], ["C", 0.3294, 0.5009, 0.0124], ["C", 0.4946, 0.8343, 0.0142], ["C", 0.4971, 0.3377, 0.0137], ["C", 0.6629, 0.6692, 0.0138], ["C", 0.8314, 0.0016, 0.0126], ["C", 0.6657, 0.1716, 0.0134], ["C", 0.8306, 0.5051, 0.0134], ["C", 0.9969, 0.8367, 0.0125], ["C", 0.9965, 0.3357, 0.0136], ["Si", 0.1664, 0.6674, 0.055], ["Si", 0.3335, 0.0005, 0.055], ["Si", 0.1661, 0.1677, 0.0545], ["Si", 0.3326, 0.4997, 0.0541], ["Si", 0.4987, 0.833, 0.055], ["Si", 0.4995, 0.3343, 0.0547], ["Si", 0.666, 0.6669, 0.0546], ["Si", 0.8335, 0.0003, 0.0543], ["Si", 0.6668, 0.1678, 0.0547], ["Si", 0.8328, 0.5011, 0.0546], ["Si", 0.9991, 0.8339, 0.0542], ["Si", 0.9995, 0.3334, 0.0546], ["C", 0.1667, 0.5, 0.0685], ["C", 0.3333, 0.8333, 0.0685], ["C", 0.1667, 1.0, 0.0685], ["C", 0.3333, 0.3333, 0.0685], ["C", 0.5, 0.6667, 0.0685], ["C", 0.5, 0.1667, 0.0685], ["C", 0.6667, 0.5, 0.0685], ["C", 0.8333, 0.8333, 0.0685], ["C", 0.6667, 1.0, 0.0685], ["C", 0.8333, 0.3333, 0.0685], ["C", 0.0, 0.6667, 0.0685], ["C", 0.0, 0.1667, 0.0685], ["Si", 0.1667, 0.5, 0.1098], ["Si", 0.3333, 0.8333, 0.1098], ["Si", 0.1667, 1.0, 0.1098], ["Si", 0.3333, 0.3333, 0.1098], ["Si", 0.5, 0.6667, 0.1098], ["Si", 0.5, 0.1667, 0.1098], ["Si", 0.6667, 0.5, 0.1098], ["Si", 0.8333, 0.8333, 0.1098], ["Si", 0.6667, 1.0, 0.1098], ["Si", 0.8333, 0.3333, 0.1098], ["Si", 0.0, 0.6667, 0.1098], ["Si", 0.0, 0.1667, 0.1098], ["C", 0.1667, 0.6667, 0.1235], ["C", 0.3333, 0.0, 0.1235], ["C", 0.1667, 0.1667, 0.1235], ["C", 0.3333, 0.5, 0.1235], ["C", 0.5, 0.8333, 0.1235], ["C", 0.5, 0.3333, 0.1235], ["C", 0.6667, 0.6667, 0.1235], ["C", 0.8333, 0.0, 0.1235], ["C", 0.6667, 0.1667, 0.1235], ["C", 0.8333, 0.5, 0.1235], ["C", 0.0, 0.8333, 0.1235], ["C", 0.0, 0.3333, 0.1235], ["Si", 0.1667, 0.6667, 0.1647], ["Si", 0.3333, 0.0, 0.1647], ["Si", 0.1667, 0.1667, 0.1647], ["Si", 0.3333, 0.5, 0.1647], ["Si", 0.5, 0.8333, 0.1647], ["Si", 0.5, 0.3333, 0.1647], ["Si", 0.6667, 0.6667, 0.1647], ["Si", 0.8333, 0.0, 0.1647], ["Si", 0.6667, 0.1667, 0.1647], ["Si", 0.8333, 0.5, 0.1647], ["Si", 0.0, 0.8333, 0.1647], ["Si", 0.0, 0.3333, 0.1647], ["C", 1.0, 0.5, 0.1783], ["C", 0.1667, 0.8333, 0.1783], ["C", 0.0, 0.0, 0.1783], ["C", 0.1667, 0.3333, 0.1783], ["C", 0.3333, 0.6667, 0.1783], ["C", 0.3333, 0.1667, 0.1783], ["C", 0.5, 0.5, 0.1783], ["C", 0.6667, 0.8333, 0.1783], ["C", 0.5, 1.0, 0.1783], ["C", 0.6667, 0.3333, 0.1783], ["C", 0.8333, 0.6667, 0.1783], ["C", 0.8333, 0.1667, 0.1783], ["Si", 1.0, 0.5, 0.2196], ["Si", 0.1667, 0.8333, 0.2196], ["Si", 0.0, 0.0, 0.2196], ["Si", 0.1667, 0.3333, 0.2196], ["Si", 0.3333, 0.6667, 0.2196], ["Si", 0.3333, 0.1667, 0.2196], ["Si", 0.5, 0.5, 0.2196], ["Si", 0.6667, 0.8333, 0.2196], ["Si", 0.5, 1.0, 0.2196], ["Si", 0.6667, 0.3333, 0.2196], ["Si", 0.8333, 0.6667, 0.2196], ["Si", 0.8333, 0.1667, 0.2196], ["C", 0.1667, 0.6667, 0.2333], ["C", 0.3333, 0.0, 0.2333], ["C", 0.1667, 0.1667, 0.2333], ["C", 0.3333, 0.5, 0.2333], ["C", 0.5, 0.8333, 0.2333], ["C", 0.5, 0.3333, 0.2333], ["C", 0.6667, 0.6667, 0.2333], ["C", 0.8333, 0.0, 0.2333], ["C", 0.6667, 0.1667, 0.2333], ["C", 0.8333, 0.5, 0.2333], ["C", 0.0, 0.8333, 0.2333], ["C", 0.0, 0.3333, 0.2333], ["H", 0.1667, 0.6667, 0.2567], ["H", 0.3333, 0.0, 0.2567], ["H", 0.1667, 0.1667, 0.2567], ["H", 0.3333, 0.5, 0.2567], ["H", 0.5, 0.8333, 0.2567], ["H", 0.5, 0.3333, 0.2567], ["H", 0.6667, 0.6667, 0.2567], ["H", 0.8333, 0.0, 0.2567], ["H", 0.6667, 0.1667, 0.2567], ["H", 0.8333, 0.5, 0.2567], ["H", 0.0, 0.8333, 0.2567], ["H", 0.0, 0.3333, 0.2567], ["O", 0.0208, 0.0239, 0.9622], ["O", 0.5034, 0.5945, 0.8463], ["Ta", 0.1553, 0.839, 0.8208], ["O", 0.743, 0.8277, 0.8159], ["O", 0.2513, 0.885, 0.8594], ["O", 0.8667, 0.3411, 0.853], ["O", 0.5142, 0.0045, 0.9651], ["O", 0.2982, 0.5237, 0.7319], ["Ta", 0.6259, 0.9656, 0.9373], ["O", 0.8556, 0.172, 0.6334], ["O", 0.7362, 0.6029, 0.7903], ["O", 0.6545, 0.6845, 0.9052], ["O", 0.3066, 0.012, 0.8049], ["Ta", 0.0261, 0.1794, 0.6587], ["O", 0.4265, 0.8264, 0.7443], ["O", 0.0627, 0.0955, 0.6977], ["O", 0.5081, 0.0029, 0.6332], ["O", 0.9768, 0.173, 0.8892], ["O", 0.3814, 0.2831, 0.6959], ["O", 0.7965, 0.5173, 0.9137], ["O", 0.3039, 0.6576, 0.9643], ["O", 0.1755, 0.1772, 0.9199], ["O", 0.6573, 0.3545, 0.9646], ["Ta", 0.8291, 0.477, 0.66], ["In", 0.7767, 0.1434, 0.8736], ["O", 0.7957, 0.6024, 0.6867], ["O", 0.0926, 0.6081, 0.7388], ["O", 0.852, 0.7471, 0.8631], ["O", 0.6365, 0.8343, 0.9652], ["O", 0.5361, 0.89, 0.6842], ["Ta", 0.8245, 0.8129, 0.7802], ["O", 0.2515, 0.6793, 0.6876], ["O", 0.0112, 0.3083, 0.734], ["In", 0.2343, 0.0506, 0.7061], ["O", 0.6902, 0.2914, 0.6792], ["O", 0.6722, 0.3461, 0.6303], ["O", 0.3251, 0.297, 0.8046], ["O", 0.0078, 0.0237, 0.6346], ["O", 0.8639, 0.1296, 0.6851], ["In", 0.4513, 0.4574, 0.7229], ["O", 0.9736, 0.4915, 0.6327], ["O", 0.5647, 0.6604, 0.7009], ["O", 0.2979, 0.3289, 0.8613], ["O", 0.5009, 0.3906, 0.9114], ["Ta", 0.5742, 0.8304, 0.7239], ["O", 0.0498, 0.8774, 0.9127], ["Ta", 0.3881, 0.1903, 0.7821], ["O", 0.3233, 0.156, 0.9656], ["Ta", 0.6577, 0.5641, 0.9326], ["O", 0.3769, 0.0206, 0.6794], ["O", 0.6808, 0.147, 0.9148], ["O", 0.1401, 0.3351, 0.9624], ["O", 0.7884, 0.4662, 0.7377], ["O", 0.475, 0.8656, 0.9088], ["O", 0.5116, 0.4917, 0.6355], ["In", 0.676, 0.0928, 0.6651], ["O", 0.8061, 0.6693, 0.9631], ["O", 0.1502, 0.3157, 0.6306], ["O", 0.8077, 0.9891, 0.9247], ["O", 0.5115, 0.3844, 0.7589], ["Ta", 0.7148, 0.4343, 0.774], ["O", 0.1347, 0.3635, 0.6811], ["O", 0.2843, 0.4946, 0.9114], ["O", 0.6948, 0.9272, 0.8667], ["O", 0.8241, 0.6376, 0.6338], ["O", 0.6645, 0.7744, 0.7544], ["Ta", 0.3371, 0.4592, 0.8251], ["O", 0.3546, 0.7023, 0.6336], ["Ta", 0.9326, 0.1155, 0.7265], ["O", 0.6833, 0.8377, 0.6344], ["O", 0.1976, 0.833, 0.6349], ["Ta", 0.9828, 0.1659, 0.9295], ["In", 0.4812, 0.2477, 0.6611], ["O", 0.5107, 0.5172, 0.9633], ["Ta", 0.6924, 0.7616, 0.8563], ["O", 0.7247, 0.022, 0.7294], ["In", 0.799, 0.3464, 0.9369], ["Ta", 0.4106, 0.9727, 0.8852], ["Ta", 0.1377, 0.4947, 0.7074], ["In", 0.9691, 0.6872, 0.8909], ["O", 0.8255, 0.1639, 0.9634], ["O", 0.3475, 0.0585, 0.9121], ["O", 0.9172, 0.7533, 0.7488], ["Ta", 0.9927, 0.4793, 0.8286], ["O", 0.3717, 0.5748, 0.7929], ["O", 0.0915, 0.8275, 0.7015], ["O", 0.9882, 0.3555, 0.9224], ["O", 0.0222, 0.648, 0.8474], ["O", 0.9348, 0.0113, 0.7597], ["In", 0.2711, 0.6528, 0.7668], ["Ta", 0.3408, 0.8349, 0.6614], ["O", 0.3221, 0.166, 0.6316], ["O", 0.8808, 0.441, 0.7949], ["Ta", 0.1822, 0.0016, 0.939], ["O", 0.131, 0.652, 0.9109], ["O", 0.1708, 0.8555, 0.9649], ["Ta", 0.9563, 0.6598, 0.7196], ["O", 0.5561, 0.0973, 0.8624], ["O", 0.0056, 0.8551, 0.8053], ["O", 0.1681, 0.6923, 0.8011], ["O", 0.583, 0.2368, 0.7884], ["In", 0.661, 0.6701, 0.6599], ["O", 0.2835, 0.1039, 0.7493], ["Ta", 0.159, 0.5375, 0.9361], ["O", 0.1522, 0.4458, 0.8306], ["O", 0.9662, 0.5022, 0.6904], ["O", 0.0006, 0.5104, 0.965], ["Ta", 0.319, 0.3477, 0.9006]]}, "structure_after_r2scan": {"lattice_angstrom": [[9.228, 5.328, 0.0], [-9.228, 5.328, 0.0], [0.0, 0.0, 45.868]], "sites_fractional": [["Si", 0.9975, 0.4959, 0.5968], ["Si", 0.1723, 0.8295, 0.5995], ["Si", 0.0044, 0.9992, 0.5976], ["Si", 0.1674, 0.3308, 0.5956], ["Si", 0.3376, 0.6671, 0.5974], ["Si", 0.333, 0.1646, 0.5975], ["Si", 0.5004, 0.4971, 0.5989], ["Si", 0.6713, 0.8331, 0.5987], ["Si", 0.5018, 0.9979, 0.5974], ["Si", 0.6659, 0.3342, 0.5955], ["Si", 0.833, 0.66, 0.5985], ["Si", 0.8413, 0.1665, 0.5968], ["C", 0.1673, 0.663, 0.5845], ["C", 0.3349, 0.9974, 0.5843], ["C", 0.1678, 0.1642, 0.5829], ["C", 0.3353, 0.4992, 0.5844], ["C", 0.5047, 0.8335, 0.5839], ["C", 0.4988, 0.3316, 0.5833], ["C", 0.6686, 0.6655, 0.5849], ["C", 0.8366, 0.998, 0.5839], ["C", 0.6704, 0.1659, 0.5848], ["C", 0.8342, 0.4986, 0.5827], ["C", 0.003, 0.83, 0.5863], ["C", 0.0018, 0.3333, 0.5829], ["Si", 0.1666, 0.666, 0.543], ["Si", 0.3332, 0.9991, 0.543], ["Si", 0.1668, 0.1659, 0.5423], ["Si", 0.3339, 0.5, 0.5429], ["Si", 0.501, 0.8334, 0.5428], ["Si", 0.4993, 0.3332, 0.5425], ["Si", 0.6669, 0.6664, 0.5432], ["Si", 0.8338, 0.9994, 0.5427], ["Si", 0.6672, 0.1662, 0.5428], ["Si", 0.8334, 0.5002, 0.5422], ["Si", 0.0006, 0.8326, 0.5435], ["Si", 0.0001, 0.3334, 0.5421], ["C", 0.1667, 0.5, 0.529], ["C", 0.3333, 0.8333, 0.529], ["C", 0.1667, 1.0, 0.529], ["C", 0.3333, 0.3333, 0.529], ["C", 0.5, 0.6667, 0.529], ["C", 0.5, 0.1667, 0.529], ["C", 0.6667, 0.5, 0.529], ["C", 0.8333, 0.8333, 0.529], ["C", 0.6667, 1.0, 0.529], ["C", 0.8333, 0.3333, 0.529], ["C", 0.0, 0.6667, 0.529], ["C", 0.0, 0.1667, 0.529], ["Si", 0.1667, 0.5, 0.4877], ["Si", 0.3333, 0.8333, 0.4877], ["Si", 0.1667, 1.0, 0.4877], ["Si", 0.3333, 0.3333, 0.4877], ["Si", 0.5, 0.6667, 0.4877], ["Si", 0.5, 0.1667, 0.4877], ["Si", 0.6667, 0.5, 0.4877], ["Si", 0.8333, 0.8333, 0.4877], ["Si", 0.6667, 1.0, 0.4877], ["Si", 0.8333, 0.3333, 0.4877], ["Si", 0.0, 0.6667, 0.4877], ["Si", 0.0, 0.1667, 0.4877], ["C", 0.1667, 0.6667, 0.4739], ["C", 0.3333, 0.0, 0.4739], ["C", 0.1667, 0.1667, 0.4739], ["C", 0.3333, 0.5, 0.4739], ["C", 0.5, 0.8333, 0.4739], ["C", 0.5, 0.3333, 0.4739], ["C", 0.6667, 0.6667, 0.4739], ["C", 0.8333, 0.0, 0.4739], ["C", 0.6667, 0.1667, 0.4739], ["C", 0.8333, 0.5, 0.4739], ["C", 0.0, 0.8333, 0.4739], ["C", 0.0, 0.3333, 0.4739], ["Si", 0.1667, 0.6667, 0.4328], ["Si", 0.3333, 0.0, 0.4328], ["Si", 0.1667, 0.1667, 0.4328], ["Si", 0.3333, 0.5, 0.4328], ["Si", 0.5, 0.8333, 0.4328], ["Si", 0.5, 0.3333, 0.4328], ["Si", 0.6667, 0.6667, 0.4328], ["Si", 0.8333, 0.0, 0.4328], ["Si", 0.6667, 0.1667, 0.4328], ["Si", 0.8333, 0.5, 0.4328], ["Si", 0.0, 0.8333, 0.4328], ["Si", 0.0, 0.3333, 0.4328], ["C", 1.0, 0.5, 0.4192], ["C", 0.1667, 0.8333, 0.4192], ["C", 0.0, 0.0, 0.4192], ["C", 0.1667, 0.3333, 0.4192], ["C", 0.3333, 0.6667, 0.4192], ["C", 0.3333, 0.1667, 0.4192], ["C", 0.5, 0.5, 0.4192], ["C", 0.6667, 0.8333, 0.4192], ["C", 0.5, 1.0, 0.4192], ["C", 0.6667, 0.3333, 0.4192], ["C", 0.8333, 0.6667, 0.4192], ["C", 0.8333, 0.1667, 0.4192], ["Si", 1.0, 0.5, 0.3779], ["Si", 0.1667, 0.8333, 0.3779], ["Si", 0.0, 0.0, 0.3779], ["Si", 0.1667, 0.3333, 0.3779], ["Si", 0.3333, 0.6667, 0.3779], ["Si", 0.3333, 0.1667, 0.3779], ["Si", 0.5, 0.5, 0.3779], ["Si", 0.6667, 0.8333, 0.3779], ["Si", 0.5, 1.0, 0.3779], ["Si", 0.6667, 0.3333, 0.3779], ["Si", 0.8333, 0.6667, 0.3779], ["Si", 0.8333, 0.1667, 0.3779], ["C", 0.1667, 0.6667, 0.3641], ["C", 0.3333, 0.0, 0.3641], ["C", 0.1667, 0.1667, 0.3641], ["C", 0.3333, 0.5, 0.3641], ["C", 0.5, 0.8333, 0.3641], ["C", 0.5, 0.3333, 0.3641], ["C", 0.6667, 0.6667, 0.3641], ["C", 0.8333, 0.0, 0.3641], ["C", 0.6667, 0.1667, 0.3641], ["C", 0.8333, 0.5, 0.3641], ["C", 0.0, 0.8333, 0.3641], ["C", 0.0, 0.3333, 0.3641], ["H", 0.1667, 0.6667, 0.3408], ["H", 0.3333, 0.0, 0.3408], ["H", 0.1667, 0.1667, 0.3408], ["H", 0.3333, 0.5, 0.3408], ["H", 0.5, 0.8333, 0.3408], ["H", 0.5, 0.3333, 0.3408], ["H", 0.6667, 0.6667, 0.3408], ["H", 0.8333, 0.0, 0.3408], ["H", 0.6667, 0.1667, 0.3408], ["H", 0.8333, 0.5, 0.3408], ["H", 0.0, 0.8333, 0.3408], ["H", 0.0, 0.3333, 0.3408], ["Si", 0.9981, 0.5024, 0.0006], ["Si", 0.1666, 0.8358, 0.0012], ["Si", 0.001, 0.0038, 0.9991], ["Si", 0.1624, 0.334, 0.9984], ["Si", 0.329, 0.6664, 0.0005], ["Si", 0.332, 0.1675, 0.0002], ["Si", 0.4992, 0.5023, 0.999], ["Si", 0.6597, 0.8313, 0.0009], ["Si", 0.4993, 0.0018, 0.0011], ["Si", 0.6633, 0.3383, 0.9996], ["Si", 0.8286, 0.6687, 0.9989], ["Si", 0.8315, 0.1674, 1.0], ["C", 0.1644, 0.6682, 0.0141], ["C", 0.3334, 0.0016, 0.0143], ["C", 0.1651, 0.1695, 0.0133], ["C", 0.3311, 0.4998, 0.0126], ["C", 0.4952, 0.833, 0.0144], ["C", 0.4974, 0.3354, 0.0134], ["C", 0.664, 0.6677, 0.0138], ["C", 0.8316, 0.9999, 0.0127], ["C", 0.6663, 0.1708, 0.0132], ["C", 0.8318, 0.5033, 0.0132], ["C", 0.9975, 0.8349, 0.0127], ["C", 0.9974, 0.3342, 0.0135], ["Si", 0.1663, 0.6669, 0.0551], ["Si", 0.3336, 0.0002, 0.0551], ["Si", 0.1663, 0.1675, 0.0545], ["Si", 0.333, 0.4994, 0.0543], ["Si", 0.4986, 0.8327, 0.0551], ["Si", 0.4994, 0.3337, 0.0546], ["Si", 0.6661, 0.6665, 0.0548], ["Si", 0.8335, 0.9999, 0.0545], ["Si", 0.6669, 0.1679, 0.0547], ["Si", 0.833, 0.5006, 0.0546], ["Si", 0.999, 0.8335, 0.0545], ["Si", 0.9994, 0.3331, 0.0547], ["C", 0.1667, 0.5, 0.0685], ["C", 0.3333, 0.8333, 0.0685], ["C", 0.1667, 1.0, 0.0685], ["C", 0.3333, 0.3333, 0.0685], ["C", 0.5, 0.6667, 0.0685], ["C", 0.5, 0.1667, 0.0685], ["C", 0.6667, 0.5, 0.0685], ["C", 0.8333, 0.8333, 0.0685], ["C", 0.6667, 1.0, 0.0685], ["C", 0.8333, 0.3333, 0.0685], ["C", 0.0, 0.6667, 0.0685], ["C", 0.0, 0.1667, 0.0685], ["Si", 0.1667, 0.5, 0.1098], ["Si", 0.3333, 0.8333, 0.1098], ["Si", 0.1667, 1.0, 0.1098], ["Si", 0.3333, 0.3333, 0.1098], ["Si", 0.5, 0.6667, 0.1098], ["Si", 0.5, 0.1667, 0.1098], ["Si", 0.6667, 0.5, 0.1098], ["Si", 0.8333, 0.8333, 0.1098], ["Si", 0.6667, 1.0, 0.1098], ["Si", 0.8333, 0.3333, 0.1098], ["Si", 0.0, 0.6667, 0.1098], ["Si", 0.0, 0.1667, 0.1098], ["C", 0.1667, 0.6667, 0.1235], ["C", 0.3333, 0.0, 0.1235], ["C", 0.1667, 0.1667, 0.1235], ["C", 0.3333, 0.5, 0.1235], ["C", 0.5, 0.8333, 0.1235], ["C", 0.5, 0.3333, 0.1235], ["C", 0.6667, 0.6667, 0.1235], ["C", 0.8333, 0.0, 0.1235], ["C", 0.6667, 0.1667, 0.1235], ["C", 0.8333, 0.5, 0.1235], ["C", 0.0, 0.8333, 0.1235], ["C", 0.0, 0.3333, 0.1235], ["Si", 0.1667, 0.6667, 0.1647], ["Si", 0.3333, 0.0, 0.1647], ["Si", 0.1667, 0.1667, 0.1647], ["Si", 0.3333, 0.5, 0.1647], ["Si", 0.5, 0.8333, 0.1647], ["Si", 0.5, 0.3333, 0.1647], ["Si", 0.6667, 0.6667, 0.1647], ["Si", 0.8333, 0.0, 0.1647], ["Si", 0.6667, 0.1667, 0.1647], ["Si", 0.8333, 0.5, 0.1647], ["Si", 0.0, 0.8333, 0.1647], ["Si", 0.0, 0.3333, 0.1647], ["C", 1.0, 0.5, 0.1783], ["C", 0.1667, 0.8333, 0.1783], ["C", 0.0, 0.0, 0.1783], ["C", 0.1667, 0.3333, 0.1783], ["C", 0.3333, 0.6667, 0.1783], ["C", 0.3333, 0.1667, 0.1783], ["C", 0.5, 0.5, 0.1783], ["C", 0.6667, 0.8333, 0.1783], ["C", 0.5, 1.0, 0.1783], ["C", 0.6667, 0.3333, 0.1783], ["C", 0.8333, 0.6667, 0.1783], ["C", 0.8333, 0.1667, 0.1783], ["Si", 1.0, 0.5, 0.2196], ["Si", 0.1667, 0.8333, 0.2196], ["Si", 0.0, 0.0, 0.2196], ["Si", 0.1667, 0.3333, 0.2196], ["Si", 0.3333, 0.6667, 0.2196], ["Si", 0.3333, 0.1667, 0.2196], ["Si", 0.5, 0.5, 0.2196], ["Si", 0.6667, 0.8333, 0.2196], ["Si", 0.5, 1.0, 0.2196], ["Si", 0.6667, 0.3333, 0.2196], ["Si", 0.8333, 0.6667, 0.2196], ["Si", 0.8333, 0.1667, 0.2196], ["C", 0.1667, 0.6667, 0.2333], ["C", 0.3333, 0.0, 0.2333], ["C", 0.1667, 0.1667, 0.2333], ["C", 0.3333, 0.5, 0.2333], ["C", 0.5, 0.8333, 0.2333], ["C", 0.5, 0.3333, 0.2333], ["C", 0.6667, 0.6667, 0.2333], ["C", 0.8333, 0.0, 0.2333], ["C", 0.6667, 0.1667, 0.2333], ["C", 0.8333, 0.5, 0.2333], ["C", 0.0, 0.8333, 0.2333], ["C", 0.0, 0.3333, 0.2333], ["H", 0.1667, 0.6667, 0.2567], ["H", 0.3333, 0.0, 0.2567], ["H", 0.1667, 0.1667, 0.2567], ["H", 0.3333, 0.5, 0.2567], ["H", 0.5, 0.8333, 0.2567], ["H", 0.5, 0.3333, 0.2567], ["H", 0.6667, 0.6667, 0.2567], ["H", 0.8333, 0.0, 0.2567], ["H", 0.6667, 0.1667, 0.2567], ["H", 0.8333, 0.5, 0.2567], ["H", 0.0, 0.8333, 0.2567], ["H", 0.0, 0.3333, 0.2567], ["O", 0.0192, 0.0173, 0.9626], ["O", 0.5066, 0.5688, 0.8468], ["Ta", 0.1397, 0.8051, 0.8212], ["O", 0.7347, 0.7924, 0.8161], ["O", 0.2214, 0.8511, 0.8612], ["O", 0.853, 0.3017, 0.8505], ["O", 0.5132, 0.0013, 0.9654], ["O", 0.3065, 0.5054, 0.7315], ["Ta", 0.6222, 0.9577, 0.9382], ["O", 0.8615, 0.1648, 0.6331], ["O", 0.7223, 0.5627, 0.7905], ["O", 0.6582, 0.6651, 0.9037], ["O", 0.2933, 0.9798, 0.8065], ["Ta", 0.0319, 0.1673, 0.6579], ["O", 0.4209, 0.803, 0.7446], ["O", 0.0575, 0.0613, 0.6979], ["O", 0.5009, 0.996, 0.634], ["O", 0.965, 0.1541, 0.8889], ["O", 0.3871, 0.2462, 0.6966], ["O", 0.8042, 0.5101, 0.914], ["O", 0.3067, 0.6538, 0.9646], ["O", 0.1698, 0.1676, 0.9199], ["O", 0.6621, 0.3558, 0.964], ["Ta", 0.8227, 0.4419, 0.6608], ["In", 0.7581, 0.1133, 0.8738], ["O", 0.7934, 0.5649, 0.6874], ["O", 0.0875, 0.5715, 0.7396], ["O", 0.8658, 0.7416, 0.8625], ["O", 0.6345, 0.828, 0.9657], ["O", 0.5193, 0.8495, 0.6833], ["Ta", 0.8072, 0.7724, 0.7806], ["O", 0.2368, 0.6418, 0.687], ["O", 0.0112, 0.2724, 0.7347], ["In", 0.2256, 0.0173, 0.7079], ["O", 0.6934, 0.2461, 0.6759], ["O", 0.6625, 0.3443, 0.6313], ["O", 0.3244, 0.27, 0.8063], ["O", 0.0108, 0.013, 0.634], ["O", 0.8685, 0.108, 0.6843], ["In", 0.451, 0.4253, 0.7217], ["O", 0.9698, 0.4801, 0.6326], ["O", 0.5682, 0.6311, 0.7002], ["O", 0.2989, 0.311, 0.8635], ["O", 0.5054, 0.3744, 0.9132], ["Ta", 0.5601, 0.7904, 0.7236], ["O", 0.044, 0.8645, 0.9138], ["Ta", 0.3793, 0.1583, 0.7832], ["O", 0.3221, 0.1509, 0.9652], ["Ta", 0.6632, 0.5514, 0.9338], ["O", 0.3635, 0.9822, 0.6817], ["O", 0.6831, 0.1384, 0.9151], ["O", 0.1463, 0.3362, 0.9625], ["O", 0.7798, 0.4229, 0.7377], ["O", 0.4712, 0.8505, 0.9104], ["O", 0.5003, 0.4962, 0.6342], ["In", 0.6774, 0.0365, 0.6619], ["O", 0.8092, 0.6654, 0.9632], ["O", 0.1476, 0.313, 0.6308], ["O", 0.8033, 0.9765, 0.9255], ["O", 0.5028, 0.3474, 0.7585], ["Ta", 0.7064, 0.396, 0.7741], ["O", 0.1515, 0.3339, 0.6836], ["O", 0.2943, 0.4882, 0.9123], ["O", 0.6889, 0.9004, 0.8659], ["O", 0.822, 0.6345, 0.6345], ["O", 0.6452, 0.7339, 0.7548], ["Ta", 0.3367, 0.4331, 0.8264], ["O", 0.3505, 0.6878, 0.6328], ["Ta", 0.9279, 0.0789, 0.726], ["O", 0.683, 0.8416, 0.635], ["O", 0.1922, 0.8186, 0.6351], ["Ta", 0.9777, 0.1551, 0.9288], ["In", 0.4784, 0.193, 0.6617], ["O", 0.5139, 0.5123, 0.9632], ["Ta", 0.6927, 0.7352, 0.859], ["O", 0.7175, 0.9778, 0.7265], ["In", 0.8042, 0.3379, 0.9373], ["Ta", 0.3853, 0.9376, 0.8868], ["Ta", 0.1333, 0.4589, 0.7088], ["In", 0.9799, 0.6784, 0.8908], ["O", 0.8264, 0.1606, 0.9634], ["O", 0.3387, 0.0418, 0.9122], ["O", 0.8971, 0.7077, 0.7483], ["Ta", 0.9862, 0.4448, 0.8282], ["O", 0.3665, 0.5473, 0.7941], ["O", 0.0851, 0.7911, 0.7031], ["O", 0.9938, 0.3491, 0.9215], ["O", 0.0072, 0.6081, 0.8474], ["O", 0.9185, 0.9694, 0.7591], ["In", 0.2703, 0.6284, 0.7677], ["Ta", 0.3248, 0.8016, 0.6621], ["O", 0.3238, 0.1622, 0.6325], ["O", 0.8767, 0.4085, 0.7941], ["Ta", 0.1758, 0.9914, 0.9401], ["O", 0.1462, 0.6501, 0.9108], ["O", 0.1693, 0.8484, 0.9654], ["Ta", 0.9476, 0.6206, 0.7202], ["O", 0.5315, 0.0576, 0.8638], ["O", 0.9918, 0.8153, 0.8033], ["O", 0.1637, 0.6644, 0.8019], ["O", 0.5733, 0.2008, 0.789], ["In", 0.6598, 0.6569, 0.6582], ["O", 0.268, 0.0692, 0.7512], ["Ta", 0.1665, 0.5293, 0.9368], ["O", 0.1493, 0.417, 0.8315], ["O", 0.9603, 0.4582, 0.6911], ["O", 0.0038, 0.5039, 0.9646], ["Ta", 0.3247, 0.337, 0.9027]]}, "definitions": "The barrier for holes is the channel's valence edge less the insulator's, and that for electrons is the insulator's conduction edge less the channel's. By our own rule, the glass's valence edge passes over one filled level for every 20 anions, which in oxides usually puts it 0.2 to 0.7 eV under the highest, and with nitrogen can put it further. Its conduction edge passes over up to as many empty levels that are spread over fewer than ten atoms.", "run_times": ["r²SCAN and HSE06 on the channel's crystal (8 atoms): 8 s on 16 vCPUs (Intel Xeon).", "melt, quench and vibrations of the glass with PET-MAD, 6 runs (96 atoms): 2,368 to 2,606 s each on 4 vCPUs (AMD EPYC).", "r²SCAN relaxation of the glass in the DFT code, 6 runs (96 atoms): 243 to 528 s each on 16 vCPUs (AMD EPYC).", "levels of the glass in the DFT code, once with HSE06 and twice with dielectric-dependent PBE0, 6 runs (96 atoms): 219 to 619 s each on 16 vCPUs (AMD EPYC, Intel Xeon).", "melt and quench of the insulator on the channel with PET-MAD, 10 runs (276 atoms): 1,402 to 4,971 s each on 16 vCPUs (AMD EPYC, Intel Xeon).", "r²SCAN relaxation of the stack in the DFT code, 10 runs (372 atoms): 168 to 1,017 s each on 16 vCPUs (AMD EPYC, Intel Xeon)."]}